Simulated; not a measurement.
{"formula": "Ba6TeSe4", "space_group": "Cmcm", "property": "lattice thermal conductivity", "of": {"temperature_K": 600}, "method": {"name": "the phonons' Boltzmann equation with three-phonon, four-phonon and isotope scattering but none by electrons or spins, and wave-like tunnelling between branches, on forces from r²SCAN+rVV10", "program": "The DFT code, phono3py 4.13 and FourPhonon 1.3, with our own scripts for the force constants", "known_error": "In our tests near 300 K, some in PBEsol, crystals that were too anharmonic for this method or had imaginary modes came out at 0.3 to 4 times the measured value."}, "notes": ["Te and Se are ordered here on sites with like surroundings, over which a real sample may mix them at random. The conductivity is the ordered model's. Scattering by disorder is left out, so the disordered alloy's may be several times lower, above all where it mixes unlike masses.", "The forces are those of the ferromagnetic state that was calculated, at 0 K. Heat that the spins carry is left out, and so is their scattering of phonons. That scattering would lower the lattice's part, above all where the spins are disordered. In r²SCAN+rVV10 the crystal has no gap, or one of under 0.1 eV. Heat that electrons carry, which is most of a good metal's, is left out, and so is their scattering of phonons. In our test, InAs, InSb and black phosphorus, whose calculated gaps are under 0.1 eV, came within 13% of their measured conductivities. Cu, TiC and θ-TaN came within 15% of the lattice's part in published calculations that have that scattering, but W was 4 times as high. Al was about 2 to 3.5 times as high as published even without it. TiN, HfN, TaC and NbC, which were checked for their high values, were 4 to 9 times as high as published lattice parts.", "An element's sites are numbered in the order in which the structure lists them.", "The supercells' electrons are smeared by 0.2 eV, which weakens any anomaly that comes from the Fermi surface.", "Wavevectors q are in the reciprocal axes of the conventional cell.", "The values leave out spin–orbit coupling.", "The remaining notes are on the crystal's structure and ground state.", "r²SCAN+rVV10 can give a metal moments that are too large, or that the real one lacks, and can choose the wrong order."], "caution": "Some of these results are doubtful; see the notes after them.", "structure": {"cell": {"a": 4.691, "b": 15.359, "c": 23.713}, "sites": [["Ba", "4a", 0, 0, 0], ["Ba", "4c", 0, 0.1696, 0.25], ["Ba", "8f", 0, 0.2738, 0.5815], ["Ba", "8f", 0, 0.4581, 0.1627], ["Te", "4c", 0, 0.8398, 0.25], ["Se", "8f", 0, 0.0921, 0.1245], ["Se", "8f", 0, 0.3626, 0.0426]], "relaxed_in": "r²SCAN+rVV10", "starting_structure": "a calculated one from the Alexandria database"}, "values": {"conductivity_W_per_m_K": null}, "ground_state": {"method": "r²SCAN+rVV10", "program": "dft", "energy_above_hull_meV_per_atom": 46, "magnetic_order": "ferromagnetic", "kind_of_order_is_decided_in_this_method": false}, "notes_on_the_results": {"notes": ["The conductivity isn't settled, since in displacements as large as thermal motion's at 600 K the cubic forces are 31.0% of the harmonic ones, and we trust force constants of the lattice at rest only up to 30%. Its phonons' widths are on average 3.9% of their frequencies. The fitted force constants give no imaginary phonon.", "The solution itself came to 0.81 W/(m K), as a mean over directions. That and the figures below may be far off, and count as no values. In our tests, crystals that were too anharmonic mostly came out at 0.4 to 0.9 times their measured conductivities, but CuI at 4 times. The force constants were fitted to the forces in 64 randomly displaced supercells, without the long-range forces of Born charges, which need a gap.", "By direction, the solution came to 1.22 W/(m K) along a, 0.71 along b and 0.51 along c.", "The heat capacity is 1.06 MJ/(m³ K). In displacements as large as classical thermal motion's, the cubic forces are 31% of the harmonic ones. The strongest bonds set that figure, which says little of a loosely held atom. Over all the modes, most of which carry little heat, the phonons' widths are on average 3.9% of their frequencies, and would be 1.7% without four-phonon scattering. Four-phonon collisions make 22% of the scattering of those that carry the heat.", "Half of the heat is carried by phonons below 34 cm⁻¹, and nine tenths below 73, in a spectrum that reaches 142. Half is carried by free paths of over 9.2 nm, in modes that hold 2.2% of the heat capacity. Half is carried by phonons that are faster than 1.5 km/s, and half by those that live longer than 6.1 ps. These medians follow whichever modes still carry the heat, so more scattering can raise them. Those figures are of the mean over directions. In the worst one, half of the heat is carried by modes that hold 0.68% of the heat capacity, and the carriers' velocities have a median component that way of 0.91 km/s, and their lifetimes a median of 7.6 ps. In the best, those are 2.0%, 1.2 km/s and 5.5 ps.", "By frequency, 24% of the heat is carried below 20 cm⁻¹, and from there, in steps of 10 cm⁻¹, the shares are 16, 16, 12, 12, 9, 5 and 3%, with 3% above 90. By branch, counted from the lowest at each wavevector, the first 6 carry 12, 15, 9, 8, 7 and 4%, and the other 60 together 44%.", "These are the 8 modes with the largest shares of the heat on this mesh of 234 wavevectors, each with its number of equivalent wavevectors, its frequency, speed and lifetime, and their joint share: branch 2 at q = (1/13, 1/3, 0), ×4, 15 cm⁻¹, 1.7 km/s, 50 ps, 3.4%; branch 7 at q = (1/13, 1/3, 1/3), ×8, 33 cm⁻¹, 2.8 km/s, 7.8 ps, 2.4%; branch 4 at q = (0, 0, 1/3), ×2, 14 cm⁻¹, 2.9 km/s, 29 ps, 2.3%; branch 3 at q = (1/13, 0, 0), ×2, 18 cm⁻¹, 3.2 km/s, 19 ps, 2.2%; branch 5 at q = (1/13, 0, 1/3), ×4, 23 cm⁻¹, 3.1 km/s, 10.0 ps, 1.8%; branch 1 at q = (1/13, 0, 1/3), ×4, 13 cm⁻¹, 1.8 km/s, 25 ps, 1.5%; branch 5 at q = (0, 1/3, 1/3), ×4, 24 cm⁻¹, 2.4 km/s, 11 ps, 1.4%; branch 2 at q = (1/13, 1/3, 1/3), ×8, 17 cm⁻¹, 1.7 km/s, 12 ps, 1.4%. The modes nearest Γ also stand for the longer waves that the mesh misses, so their shares, and those of the lowest frequencies, depend on the mesh. The four-phonon rates are sampled at random, so the lifetime and share of a mode that is scattered mostly that way can be far off.", "It would be 28% higher without four-phonon scattering, the same with one isotope of each element, and 1% lower by relaxation times, which treat every collision as resisting the flow. Tunnelling between modes gives 21% of it, or 0.17 W/(m K), which is left out of the shares of the heat above. Our own correction for the longest sound waves, which phono3py's mesh samples poorly, gives 8% of the conductivity. In grains of 100 nm, whose walls scatter every phonon, it is 0.72 W/(m K), or 89% as much. That includes 0.17 W/(m K) of tunnelling, which was calculated again with the walls' scattering added to the modes' widths. Of the heat in those grains, tunnelling aside, half is carried below 40 cm⁻¹ and nine tenths below 75, and the lowest three branches carry 32%. With tunnelling, the conductivity within such a grain is 1.09 W/(m K) along a, 0.62 along b and 0.45 along c. Tunnelling isn't calculated again for the mean values without four-phonon scattering and with one isotope of each element, but is held at 0.17 W/(m K).", "By the fitted force constants, the lowest optical mode at Γ is 13 cm⁻¹, moving the atoms mostly along b, with 62% of its kinetic energy on Ba (31% on Ba3 and 16% on Ba4), 27% on Se (14% on Se2 and 12% on Se1) and 11% on Te; and the lowest mode of the waves that double the cell, at q = (0, 0, 1/2), is 8 cm⁻¹, moving the atoms mostly along b, with 64% of its kinetic energy on Ba (24% on Ba3 and 20% on Ba4), 25% on Se (13% on Se2 and 12% on Se1) and 11% on Te. Under 40 cm⁻¹ the fit can be off by tens of cm⁻¹, and can hide a weak instability. A mode can be low because its atoms are heavy, so these shares needn't show which atom is held most loosely.", "Its stability wasn't tested further by a spectrum from frozen waves.", "The remaining notes are on the crystal's structure and ground state.", "The magnetic order is undecided, since a rougher run with opposed spins, which are slight within the atomic spheres, ended near or below parallel spins and wasn't followed up."]}, "run_times": {"this_property": ["Drawing of randomly displaced supercells: 2 s on 4 vCPUs (AMD EPYC).", "r²SCAN+rVV10 single point, 68 runs (spin-polarised): from 79 s (66 atoms, 6 k-points) to 13 min (66 atoms, 32 k-points) on 16 vCPUs, summing to 5.6 h.", "phono3py and FourPhonon, phonon Boltzmann transport with three-phonon scattering and randomly sampled four-phonon processes, after a fit of force constants to given forces (22 atoms, 234 three-phonon q-points): 5.1 min on 16 vCPUs (AMD EPYC).", "Together these used 91 vCPU-hours."]}}